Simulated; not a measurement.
{"formula": "Ba3Ti2NbO9", "space_group": "P-3m1", "property": "plasma frequency and Fermi velocity", "method": {"name": "r²SCAN+U (U = 1.4 eV on Ti)", "program": "The DFT code and BoltzTraP2 26.3.1", "known_error": "In our tests on 28 metals, its plasma frequencies missed the measured ones by 13% in the median and were mostly too high, most of all in the magnets Fe and FeSn, at 1.7 and 2.6 times the measured."}, "notes": ["BoltzTraP2 interpolated the bands from 449 irreducible k-points. The sums over the Fermi surface are at 300 K, without spin–orbit coupling. The plasma frequency is Drude's, unscreened. All electrons are taken to have one mean free path λ, which isn't calculated. Correlations that make electrons heavier are left out.", "These figures depend on the U, and this method can leave a real Mott insulator metallic.", "These are the figures of the magnetic order that is given, and can change much with that order.", "The remaining notes are on the crystal's structure and ground state.", "r²SCAN+U can choose the wrong magnetic order, or give one to a crystal that really has none."], "caution": "The crystal's structure or ground state is in some doubt; see the notes after the results.", "structure": {"cell": {"a": 5.707, "c": 6.994}, "sites": [["Ba", "1a", 0, 0, 0], ["Ba", "2d", "1/3", "2/3", 0.3311], ["Ti", "2d", "1/3", "2/3", 0.8412], ["Nb", "1b", 0, 0, 0.5], ["O", "3e", 0.5, 0, 0], ["O", "6i", 0.1666, 0.8334, 0.6668]], "relaxed_in": "r²SCAN+U (U = 1.4 eV on Ti)", "starting_structure": "a calculated one from the Alexandria database"}, "values": {"plasma_frequency_eV": 1.99, "rms_fermi_velocity_1e5_m_per_s": 3.54, "resistivity_times_mean_free_path_1e-16_ohm_m2": 44.6, "lowest_plasma_frequency_eV": 0.8, "highest_plasma_frequency_eV": 2.37, "resistivity_times_mean_free_path_along_best_axis_1e-16_ohm_m2": 31.5, "resistivity_times_mean_free_path_along_worst_axis_1e-16_ohm_m2": 262}, "ground_state": {"method": "r²SCAN+U", "program": "dft", "energy_above_hull_meV_per_atom": 0, "magnetic_order": "antiferromagnetic", "kind_of_order_is_decided_in_this_method": false}, "notes_on_the_results": {"notes": ["The plasma frequency is 2.37 eV in the ab plane and 0.80 along c, with a root mean square of 1.99. On their own k-mesh, these sums have 0.16 states per eV and atom at the Fermi level.", "The resistivity times λ is 31.5 × 10⁻¹⁶ Ω m² in the ab plane and 262 along c, with a harmonic mean of 44.6.", "The remaining notes are on the crystal's structure and ground state.", "The magnetic order is undecided, since the lowest states are too close to rank with confidence.", "The Ti ions lie on a symmetry axis and, by a rough count from the net moment, may have their d level partly filled, and no run started from a Jahn–Teller distortion that alternates from ion to ion. So r²SCAN+U could have missed a gap that needs such a distortion, or an order of the orbitals or charges.", "The ground state's Fermi level lies about 0.4 eV above a gap of about 2.6 eV, with 2 electrons between them for every 30 atoms.", "The crystal comes out as a metal with its U, which suits insulators: a U favours moments, and an order of charges or orbitals that would open a gap can be missed."]}, "run_times": {"this_property": ["r²SCAN+U single point with band energies, 7 runs (30 atoms, 243 k-points, spin-polarised): from 35 s (bands at 69 k-points) to 2.9 min (bands at 320 k-points) on 16 vCPUs (AMD EPYC), summing to 12 min.", "BoltzTraP2, band interpolation and Boltzmann transport, 4 runs (30 atoms, 12 bands): from 2 s (31 irreducible k-points) to 4 s (449 irreducible k-points) on 4 vCPUs (AMD EPYC), summing to 12 s.", "Together these used 3.3 vCPU-hours."]}}